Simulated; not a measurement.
{"formula": "AuAs2", "space_group": "Pnnm", "property": "Mössbauer parameters", "of": {"nucleus": "197Au"}, "method": {"name": "r²SCAN", "program": "dft", "known_error": "Those of linear gold(I) were 11 to 38% too small, and those of square-planar gold(III) up to 1.9 mm/s off, most of all where the measured one is near zero."}, "notes": ["Spin–orbit coupling is left out, which can move the gradients at and beside Au. In our tests it moved some heavy elements' by next to nothing, and Bi's in Bi₂Se₃ by over half."], "caution": "The crystal's structure or ground state is in some doubt; see the notes after the results.", "values": {"sites": {"Au": {"isomer_shift_mm_per_s": null, "quadrupole_splitting_mm_per_s": -0.63, "Vzz_1e21_V_per_m2": -5.68, "asymmetry": 0.54, "Vzz_axis": "along c"}}}, "structure": {"cell": {"a": 4.947, "b": 6.258, "c": 4.078}, "sites": [["Au", "2a", 0, 0, 0], ["As", "4g", 0.1989, 0.3836, 0]], "relaxed_in": "r²SCAN", "starting_structure": "a calculated one from the Alexandria database"}, "ground_state": {"method": "r²SCAN", "program": "dft", "energy_above_hull_meV_per_atom": 59, "magnetic_order": "none"}, "notes_on_the_results": {"notes": ["The parameters are for atoms at rest. Velocities are for the γ ray of 77.3 keV. The splitting has the sign of eQVzz, for the ground level's tabulated quadrupole moment Q of +547 mb (Stone, IAEA, INDC(NDS)-0833, 2021).", "At Au the isomer shift comes out as +2.23 mm/s.", "By Löwdin's projections in the DFT code, Au's d orbitals hold 9.44 electrons, and dxy + dx²−y² − (dxz + dyz)/2 − dz² is +0.02, with z along the axis of Vzz. These counts move charge from anions to cations, so they compare only between sites with like neighbours, and to about 0.03 electron. A positive imbalance makes Vzz more positive, but uneven p orbitals, which aren't counted, often outweigh it.", "The isomer shift is against a source in Pt, from the density at the nucleus by a straight line that is fitted to the measured shifts of 12 sites. It misses those by nearly a fifth of their range, so the shift isn't given as a value.", "The remaining notes are on the crystal's structure and ground state.", "Another structure of this formula, one built by analogy with a form of AuGeAs, in space group C2/c, lies 54 meV per atom below the crystal."]}, "run_times": {"this_property": ["r²SCAN single point with electric field gradients (6 atoms, 3,024 k-points): 38 s on 4 vCPUs (Intel Xeon).", "r²SCAN single point with electric field gradients on a coarser k-mesh as a check (6 atoms, 1,386 k-points): 24 s on 4 vCPUs (Intel Xeon).", "r²SCAN single point (6 atoms, 720 k-points): 23 s on 4 vCPUs (Intel Xeon).", "Together these used 5.7 vCPU-minutes."]}}